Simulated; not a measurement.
{"property": "XPS core-level shifts at a defect", "host": "zinc-blende GaAs", "formula": "GaAs", "space_group": "F-43m", "defect": "Ga on a site of As next to O on a site of As", "symbol": "Ga_As–O_As(+1)", "charge": 1, "series": ["Core-level shifts of O in zinc-blende GaAs", "Core-level shifts of the host's atoms around a guest on a site of As next to Ga on a site of As in zinc-blende GaAs"], "method": "Every value is calculated by DFT, and not measured, in the plane-wave PAW program VASP 6.6.1. The cell has 216 sites, on a lattice from r²SCAN in our DFT code, with one mean-value k-point, a cutoff of 410 eV, a finer grid for the density than usual and the PAW files As_GW, Ga_GW and O. The Ga that gets a hole has Ga_d_GW instead, whose d shell is in the valence, both with the hole and without, but not in the relaxation or the table of atoms. The start is the lowest state of this charge in an earlier search of many sites, shapes and spins, in r²SCAN and HSE06. Its relaxation is in the meta-GGA r²SCAN, as a closed shell. That state's bonds, charges and core levels are used to choose at most three atoms, within 5.5 Å of the defect. On that structure, r²SCAN, the screened hybrid HSE06 and the GGA PBEsol give each one's binding energy as the difference of two total energies (ΔSCF), without and with a whole core hole. Its electron leaves the cell, the valence electrons relax, and the atoms and the other core electrons are held. The hole has no spin, and there is no spin–orbit coupling. Such an energy holds a constant of the PAW file, so only its shift is given, from a reference in the same supercell. Our own code aligns each cell with the perfect one by its far atoms' core levels, and takes out the potential of a charged defect's images, as Kumagai and Oba's point charges (Phys. Rev. B 89, 195205) in the crystal's calculated static permittivity. Bader charges are from critic2, with the smooth valence density summed in the whole density's basins, so they can differ from all-electron ones. The warm-ups start from neutral atoms' density, which in a charged cell draws a harmless warning from VASP's mixer (BRMIX).", "definitions": "A positive shift is to a higher binding energy. It's that between two peaks of one sample, with one Fermi level, in the limit of few defects. A defect that moves the Fermi level also moves all the peaks together, which isn't counted. A charged defect's own potential is counted, with no screening by free carriers or by a nearby defect of the other sign. The initial-state part is from the Kohn–Sham core level in the ground state, and the screening part is the rest, which is negative where the electrons screen the hole better than at the reference. The final state is the one that an SCF with a closed shell reached, and there are no satellites, widths or intensities. Few atoms lie beside a dilute defect, so a shift doesn't show that its peak could be seen. A small v is a vacancy.", "lab_check": "This method missed its lab check, whose mark was a mean miss of 25%. On 36 shifts of a host's atom with one or two known bonds changed, r²SCAN's mean miss was 0.63 eV, or 56% of the measured shifts' mean size (59% in HSE06 and 52% in PBEsol). Of the 34 that were measured at 0.3 eV or more, it gave 33 the right sign and 1 almost no shift, but it gave the smaller shift of Si–H in silicon the wrong sign. All are lines of O, C, Si, Ge or As, so no metal's line was checked, and none was measured at a lone defect in a bulk crystal. They are of the same bond at a surface, at an interface or in a film, where its strain, screening and charge differ. Our shift was too large in 13 of the 14 where our defect was charged (mostly O–H), and too small in 15 of the 22 where it was neutral. On 6 shifts between two forms of a guest, mostly in heavily doped or implanted samples, r²SCAN's mean miss was 2.55 eV (89%), with every sign right. Most of that miss is from two shifts in SiO₂ between forms of opposite charge, which it made about 2.5 times too large.", "known_error": "In our tests in r²SCAN, a cell about twice as large moved 35 shifts at 16 charged defects by a mean 0.02 eV (1.5% of their mean size) and at most 0.08, and 12 shifts at 6 neutral ones by a mean 0.04 eV (6%) and at most 0.15, at a deep defect in silicon. A cutoff of 600 eV with harder PAW files for the light elements moved 20 shifts by a mean 0.01 eV (0.7%). Like atoms' core levels in the perfect cells differ by up to 0.04 eV, and mostly by under 0.01, so a shift of under 0.1 eV means little. Searching 61 defects again, with three times the random moves, found a lower state at 7 of their 183 stable charges (4%).", "notes": ["In the search for starts, another spin was too close to this closed shell to tell which is lower.", "With one k-point, atoms that should be alike beside a deep defect in silicon can differ in their places and shifts, and the most shifted of them is the one given. This host's narrow gap probably gives it the same error.", "This PAW file for As freezes the shallow 3d shell that holds the hole, which can put its shifts off, above all beside O or F. "], "lines": [{"line": "O 1s", "atom": "O2", "which": "the defect's own O", "neighbours_in_r²SCAN": "3 Ga at 1.98 to 2.01 Å", "Bader_charge_in_r²SCAN_e": -1.17, "against": "the line of O_As(+1) in the same crystal", "note": "With the hole the far atoms feel only part of the charge that they do of a hole in the perfect crystal (69% in PBEsol). So some charge may have fallen towards that hole, or another final state may lie close by, and this shift is less sure. With the hole in the reference the far atoms feel only part of the charge that they do of a hole in the perfect crystal (73% in PBEsol). So some charge may have fallen towards that hole, or another final state may lie close by, and this shift is less sure.", "shift_eV": {"r²SCAN": -0.1, "HSE06": -0.09, "PBEsol": -0.09}, "agreement_between_methods": "The three methods agree that it's within 0.1 eV of zero. They span 0.01 eV.", "parts_in_r²SCAN_eV": {"initial_state": -0.17, "screening": 0.07}, "alignment_and_images_included_in_r²SCAN_eV": -0.02, "reference_sites_in_r²SCAN": [{"neighbours": "3 Ga at 2.02 Å", "Bader_charge_e": -1.17}]}, {"line": "Ga 2p", "atom": "Ga1", "which": "part of the defect itself, on no site of Ga's own or sharing one", "neighbours_in_r²SCAN": "4 Ga at 2.38 to 2.65 Å", "Bader_charge_in_r²SCAN_e": 0.0, "against": "the line of Ga in the perfect crystal", "no_value": {"r²SCAN": "With the core hole, the far atoms feel about half of the usual charge or less, by a rough test of ours. So unless a filled defect level is only polarised, the valence band may have given the defect much of an electron, leaving a hole spread over the cell, whose energy this cell can't give."}}, {"line": "As 3d", "atom": "As11", "which": "of the As at and around the defect, the one with the largest initial-state shift, which is on or near a site of its own, 3.6 Å from the nearest part of the defect", "neighbours_in_r²SCAN": "4 Ga at 2.48 to 2.58 Å", "Bader_charge_in_r²SCAN_e": -0.63, "against": "the line of As in the perfect crystal", "note": "With the hole the lowest empty level lies only 0.16 eV in PBEsol above the highest filled one, at this k-point, and the far atoms feel only part of the charge that they do of a hole in the perfect crystal (65% in PBEsol). So some charge may have fallen towards that hole, or another final state may lie close by, and this shift is less sure.", "shift_eV": {"r²SCAN": 0.29, "HSE06": 0.35, "PBEsol": 0.26}, "agreement_between_methods": "The three methods agree on the sign. They span 0.09 eV, or 30% of their mean size.", "parts_in_r²SCAN_eV": {"initial_state": 0.5, "screening": -0.21}, "alignment_and_images_included_in_r²SCAN_eV": 0.11, "reference_sites_in_r²SCAN": [{"neighbours": "4 Ga at 2.45 Å", "Bader_charge_e": -0.67}]}], "structure_in_r²SCAN": {"shape": "One Ga lies 0.35 Å from a 4-fold site of As, with 4 Ga at 2.38 to 2.65 Å. One O lies 0.54 Å from a 4-fold site of As, with 3 Ga at 1.98 to 2.01 Å. Those two atoms are 3.89 Å apart.", "largest_force_eV_per_Å": 0.03, "triplet_above_the_closed_shell_at_this_structure_and_k_point_eV": 0.3, "nearest_and_most_shifted_atoms": {"columns": "atom, x, y and z (Å from the defect's middle), Bader charge (e), and initial-state shift (eV; As 3d, Ga 2p and O 1s) from its own site in the perfect crystal, or for one of the defect's own atoms from its reference. The initial-state shifts of Ga are rough here, with the d shell frozen, which has moved them by up to 0.6 eV, or more than their size", "rows": ["Ga1 -1.174 1.540 -0.190 +0.00 -0.36", "O2 1.174 -1.540 0.190 -1.17 -0.17", "Ga3 2.556 -2.504 1.234 +0.92 +0.56", "Ga4 0.092 -2.458 -1.210 +0.91 +0.71", "Ga5 0.099 -0.092 1.075 +0.68 +0.20", "Ga6 -0.014 3.176 -1.465 +0.45 -0.41", "Ga7 -3.057 0.305 -1.362 +0.49 +0.26", "Ga8 -2.932 2.978 1.169 +0.50 +0.30", "Ga9 3.063 0.594 -1.802 +0.64 +0.83", "As10 1.335 -3.979 2.758 -0.67 +0.10", "As11 -1.356 -1.008 -2.687 -0.63 +0.50", "As12 -1.453 -3.961 -0.037 -0.67 +0.15", "As13 -1.410 -1.181 2.736 -0.67 +0.02", "As14 1.354 1.570 2.623 -0.67 +0.11", "As15 4.126 -3.898 -0.094 -0.67 +0.21", "As16 1.373 -3.871 -2.825 -0.66 +0.26", "As17 4.243 -1.140 -2.960 -0.66 +0.36", "As18 4.242 1.751 -0.071 -0.66 +0.32"]}, "references": {"O_As(+1)": "One O lies 0.49 Å from a 4-fold site of As, with 3 Ga at 2.02 Å."}, "primitive_cell_Å": ["2.8340 -2.8341 0.0000", "-2.8340 0.0000 -2.8340", "2.8340 2.8341 0.0000"], "supercell_matrix": [[3, 6, 3], [3, 0, 3], [3, 0, -3]], "nearest_image_Å": 17}, "run_times": ["r²SCAN relaxation in VASP, with core levels and a triplet's single point, 2 runs (216 atoms): 3,024 to 3,541 s each on 16 vCPUs (AMD EPYC).", "r²SCAN relaxation of the perfect cell in VASP, with core levels (216 atoms): 655 s on 16 vCPUs (AMD EPYC).", "r²SCAN single point in VASP, and its Bader charges in critic2, 3 runs (216 atoms): 820 to 1,785 s each on 16 vCPUs (AMD EPYC).", "r²SCAN single points without a core hole and with each, in VASP, from a semilocal warm-up, 5 runs (216 atoms): 730 to 3,077 s each on 16 vCPUs (AMD EPYC, Intel Xeon).", "HSE06 single point without a core hole, in VASP, from a semilocal warm-up, 3 runs (216 atoms): 1,531 to 3,657 s each on 16 vCPUs (AMD EPYC, Intel Xeon).", "HSE06 single point with a core hole, in VASP, from a semilocal warm-up, 4 runs (216 atoms): 1,587 to 2,286 s each on 16 vCPUs (AMD EPYC, Intel Xeon).", "PBEsol single points without a core hole and with each, in VASP, from a semilocal warm-up, 3 runs (216 atoms): 564 to 856 s each on 16 vCPUs (AMD EPYC).", "PBEsol single point without a core hole, in VASP, from a semilocal warm-up (216 atoms): 140 s on 16 vCPUs (Intel Xeon)."]}